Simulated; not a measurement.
{"material": "amorphous SiO₂/largely crystalline HfO₂ with an oxide layer of 50% Ce and 50% Sn", "family": "dipole layers between amorphous silica and largely crystalline hafnia", "design": {"dopant": "Sn", "codopant": "Ce", "share": 50}, "added_cations_1e14_per_cm2": {"Ce": 3.63, "Sn": 3.63}, "method": "Learned potentials made this structure. NEP89 quenched the two films, and PET-MAD relaxed them, and then, with every mass set to 25 u, melted the middle of the stack at 5000 K, held it at 3200 K for 4.5 ps, cooled it to 1400 K in 9 ps and then to 100 K, and relaxed it. r²SCAN at 500 eV (PAW, Γ point, dipole correction) then relaxed it for up to 12 steps, towards 0.12 eV/Å. Atoms tagged 0 stayed where the potentials put them, and those tagged 2 moved as one body. The undoped stacks' and crystalline oxides' values were calculated beforehand in the DFT code, with the same PAW files. A threshold shift is the vacuum step of a blank, which is the same stack with a layer of HfO₂, less this stack's.", "check_against_measurements": "This method missed its check: for six elements, differences between mean shifts were 0.32 V off, where 0.25 was allowed and predicting no change gives 0.44. That supports a large change's direction, and not its size. The other quantities are unchecked. No measured shift was compared for Ce. No measured shift was compared for Sn.", "limits": "There is no silicon channel, gate metal or fixed charge, and the layer was put at the interface by hand. The potentials have no explicit long-range electrostatics. PET-MAD's energies favour large dipoles more than r²SCAN's do, so it probably exaggerates differences between layers. The slab's free faces can set its gap. The melt's height is fixed by an assumed volume for each oxide, which the added thickness mostly repeats.", "note": "This is one small glass. Its step scatters from glass to glass by 0.6 to 1.2 V, depending on the layer, so only the mean of many is a prediction. A state's shares are as the DFT code divides it among the atoms, and another division would give other shares.", "zero_of_the_shifts": "The blank only adds HfO₂ to HfO₂, which should shift nothing, yet its vacuum step lies 0.26 ± 0.05 V from that of the stack with no layer, for an unknown cause. So the zero of these shifts is unsure by about that much, and those from the blank were mostly more negative than the measured ones.", "threshold_shift_of_all_cells_V": {"mean": -0.331, "standard_error": 0.055, "cells": 119, "mean_from_the_stack_with_no_layer": -0.073}, "r2SCAN": {"vacuum_step_hafnia_less_silica_eV": -1.402, "slab_gap_eV": 1.599, "highest_filled_state_shares": {"Si": 0.0, "O": 0.95, "Hf": 0.05, "Sn": 0.0, "Ce": 0.0}, "lowest_empty_state_shares": {"Si": 0.0, "O": 0.03, "Hf": 0.0, "Sn": 0.0, "Ce": 0.97}, "threshold_shift_V": 0.241, "largest_force_left_eV_per_angstrom": 0.111, "dopants": {"Ce": {"effective_coordination_number": 4.29, "oxygen_bond_angstrom": 2.191, "share_of_its_oxygens_on_Si": 0.59, "share_of_its_oxygens_on_Hf": 0.35}, "Sn": {"effective_coordination_number": 4.63, "oxygen_bond_angstrom": 2.007, "share_of_its_oxygens_on_Si": 0.31, "share_of_its_oxygens_on_Hf": 0.5}}, "Si_O_Si_bridges": 39, "oxygens_on_one_Si": 18, "O_O_bonds": 0}, "structure_from_the_learned_potentials": {"cell_angstrom": [10.5, 10.5, 30.0], "elements": "Si Si O O Si O Si O Si Si O O O O O O Si O O Si O O Si O O O O O Si O O O O Si O O Si Si O O Si O Si Si O O Si Si O O O O O O Si O O O O O O O Si O O Si O Si Si O O Si O O O O O O Hf O Hf O O O Hf O O O O O O O Hf O O Hf O O O Hf O Hf Hf Hf Hf O Hf O Hf Hf O Hf O O O O O Hf O O Hf Hf O O Hf Hf O O O O O O O O O Hf Hf O O O Hf O Hf Hf O Sn O O O O Sn O Ce Sn O Ce O O O O O O O O Sn O Ce Ce", "tags": "010100001110000111011110010011111110011000011100010101100011100111101110222111122111211111221222111121221221211221212112212121111211122211211112111111111111111111111111", "positions_angstrom": [[4.026, 0.804, 6.261], [7.866, 3.969, 11.828], [7.85, 9.579, 5.415], [7.91, 6.902, 9.835], [6.425, 9.243, 6.173], [7.815, 1.216, 8.629], [9.622, 6.257, 6.09], [5.628, 2.714, 8.908], [4.337, 7.891, 10.965], [2.732, 2.594, 10.97], [0.931, 5.78, 12.004], [0.784, 2.546, 5.57], [5.471, 4.987, 5.621], [0.204, 5.222, 5.39], [9.85, 6.064, 7.709], [5.312, 7.622, 9.645], [6.958, 2.103, 9.69], [1.841, 9.545, 9.172], [6.724, 6.075, 7.682], [6.448, 6.518, 9.242], [10.455, 4.541, 9.909], [3.62, 3.858, 10.35], [0.324, 4.385, 11.479], [9.876, 7.841, 5.743], [8.093, 5.905, 5.581], [4.605, 9.397, 11.461], [2.8, 4.302, 5.509], [1.184, 4.244, 7.583], [8.875, 8.044, 10.546], [6.626, 1.112, 10.944], [1.505, 6.555, 8.856], [2.24, 1.693, 9.718], [6.725, 4.358, 17.043], [4.761, 4.051, 9.18], [5.732, 5.157, 9.849], [3.598, 0.368, 7.794], [8.024, 10.09, 8.538], [1.568, 6.054, 13.506], [4.709, 6.784, 12.108], [4.524, 2.376, 6.105], [1.084, 0.961, 5.873], [5.212, 10.276, 5.789], [9.383, 9.387, 5.985], [1.319, 1.462, 16.526], [9.437, 4.017, 12.232], [3.757, 1.931, 11.999], [1.238, 4.073, 5.971], [2.177, 0.593, 8.583], [4.113, 4.438, 7.762], [6.923, 2.934, 12.682], [6.049, 7.687, 5.774], [2.85, 5.047, 13.602], [2.629, 0.649, 5.393], [8.276, 9.459, 9.993], [6.837, 3.901, 15.457], [6.734, 9.429, 7.775], [9.28, 9.691, 7.59], [1.032, 0.646, 7.461], [7.787, 3.375, 10.296], [1.401, 3.192, 11.652], [2.751, 7.715, 10.68], [10.432, 10.447, 5.292], [4.257, 4.004, 6.204], [2.064, 7.551, 13.764], [7.167, 5.368, 12.239], [1.506, 8.003, 9.679], [10.459, 8.02, 10.202], [0.467, 5.274, 8.603], [6.942, 1.282, 12.547], [8.766, 7.856, 12.139], [10.481, 9.055, 15.13], [6.55, 6.152, 6.088], [5.457, 9.836, 23.896], [7.923, 8.417, 22.554], [2.908, 9.959, 24.01], [3.451, 1.347, 18.453], [3.167, 8.275, 18.217], [0.094, 1.228, 22.001], [2.393, 3.111, 18.686], [10.43, 9.987, 24.052], [9.759, 1.413, 23.7], [0.278, 5.674, 14.445], [0.186, 8.337, 22.034], [6.422, 3.745, 19.656], [9.526, 4.75, 23.567], [8.967, 10.078, 20.264], [7.074, 2.289, 15.589], [0.924, 6.707, 20.168], [0.874, 4.66, 18.597], [0.254, 4.775, 21.968], [3.019, 6.617, 23.937], [7.947, 4.565, 22.383], [4.911, 1.306, 19.899], [0.522, 3.076, 23.846], [8.392, 6.442, 24.027], [6.679, 10.021, 22.326], [2.142, 0.007, 16.466], [2.164, 0.058, 13.354], [5.366, 5.114, 21.908], [2.185, 6.46, 18.575], [5.487, 1.36, 22.091], [4.845, 8.277, 19.665], [4.162, 8.299, 23.448], [1.852, 3.072, 22.32], [7.56, 10.121, 18.581], [2.675, 8.326, 22.034], [1.564, 10.022, 22.403], [8.717, 5.077, 18.419], [4.214, 1.113, 23.7], [10.212, 1.274, 19.875], [8.697, 6.772, 16.238], [9.584, 8.092, 23.604], [0.332, 6.502, 23.908], [5.404, 8.172, 21.768], [2.752, 4.864, 22.093], [9.29, 3.095, 16.786], [5.74, 1.803, 24.708], [4.86, 4.9, 19.939], [0.912, 1.296, 18.164], [8.61, 3.022, 24.408], [6.888, 6.391, 22.51], [9.905, 4.941, 20.059], [7.998, 0.932, 22.979], [9.12, 3.036, 20.031], [4.282, 5.0, 23.602], [7.218, 6.341, 17.732], [8.892, 6.577, 20.799], [3.846, 10.029, 20.05], [5.836, 9.08, 17.826], [3.438, 3.077, 23.771], [0.415, 8.96, 18.386], [6.126, 6.578, 19.421], [3.45, 4.85, 18.352], [5.51, 6.829, 23.884], [2.692, 1.208, 22.179], [1.645, 6.526, 22.339], [7.774, 3.009, 18.353], [6.334, 9.993, 20.301], [5.97, 4.355, 24.388], [3.899, 3.083, 20.246], [2.307, 10.08, 18.632], [8.438, 8.042, 18.555], [9.862, 8.261, 20.083], [6.799, 2.87, 23.469], [1.255, 2.752, 20.338], [9.843, 8.291, 16.834], [8.133, 4.676, 14.832], [1.949, 2.944, 16.625], [3.661, 6.674, 20.123], [8.821, 1.177, 18.328], [5.57, 8.52, 15.836], [8.28, 9.749, 16.612], [4.774, 4.811, 12.748], [1.932, 9.238, 14.773], [0.286, 1.392, 15.315], [8.279, 6.719, 13.836], [5.803, 0.651, 13.493], [4.052, 9.303, 14.824], [5.509, 4.335, 14.633], [5.703, 6.703, 16.505], [0.867, 6.774, 17.014], [6.358, 1.38, 18.526], [1.19, 10.185, 20.35], [8.353, 0.799, 13.15], [4.045, 0.097, 12.886], [6.936, 8.202, 14.439], [10.289, 4.78, 16.386], [8.732, 0.961, 15.271]]}, "structure_after_r2SCAN": {"cell_angstrom": [10.5, 10.5, 30.0], "elements": "Si Si O O Si O Si O Si Si O O O O O O Si O O Si O O Si O O O O O Si O O O O Si O O Si Si O O Si O Si Si O O Si Si O O O O O O Si O O O O O O O Si O O Si O Si Si O O Si O O O O O O Hf O Hf O O O Hf O O O O O O O Hf O O Hf O O O Hf O Hf Hf Hf Hf O Hf O Hf Hf O Hf O O O O O Hf O O Hf Hf O O Hf Hf O O O O O O O O O Hf Hf O O O Hf O Hf Hf O Sn O O O O Sn O Ce Sn O Ce O O O O O O O O Sn O Ce Ce", "tags": "010100001110000111011110010011111110011000011100010101100011100111101110222111122111211111221222111121221221211221212112212121111211122211211112111111111111111111111111", "positions_angstrom": [[4.026, 0.804, 6.261], [7.859, 3.968, 11.818], [7.85, 9.579, 5.415], [7.905, 6.904, 9.84], [6.425, 9.243, 6.173], [7.815, 1.216, 8.629], [9.622, 6.257, 6.09], [5.628, 2.714, 8.908], [4.341, 7.894, 10.95], [2.724, 2.592, 10.956], [0.904, 5.787, 11.993], [0.784, 2.546, 5.57], [5.471, 4.987, 5.621], [0.204, 5.222, 5.39], [9.85, 6.064, 7.709], [5.311, 7.623, 9.634], [6.95, 2.102, 9.682], [1.843, 9.547, 9.179], [6.724, 6.075, 7.682], [6.447, 6.517, 9.235], [10.446, 4.537, 9.903], [3.619, 3.851, 10.339], [0.316, 4.382, 11.469], [9.876, 7.841, 5.743], [8.093, 5.905, 5.581], [4.61, 9.4, 11.446], [2.8, 4.302, 5.509], [1.184, 4.244, 7.583], [8.874, 8.048, 10.539], [6.6, 1.123, 10.939], [1.501, 6.552, 8.867], [2.224, 1.704, 9.707], [6.71, 4.386, 17.004], [4.762, 4.05, 9.174], [5.725, 5.158, 9.85], [3.598, 0.368, 7.794], [8.024, 10.09, 8.538], [1.532, 6.069, 13.496], [4.717, 6.794, 12.1], [4.524, 2.376, 6.105], [1.084, 0.961, 5.873], [5.212, 10.276, 5.789], [9.383, 9.387, 5.985], [1.275, 1.496, 16.485], [9.432, 3.996, 12.219], [3.739, 1.921, 11.986], [1.238, 4.073, 5.971], [2.177, 0.593, 8.583], [4.113, 4.438, 7.762], [6.897, 2.952, 12.672], [6.049, 7.687, 5.774], [2.826, 5.08, 13.588], [2.629, 0.649, 5.393], [8.274, 9.466, 9.997], [6.825, 3.907, 15.43], [6.734, 9.429, 7.775], [9.28, 9.691, 7.59], [1.032, 0.646, 7.461], [7.781, 3.372, 10.291], [1.406, 3.205, 11.649], [2.756, 7.714, 10.678], [10.432, 10.447, 5.292], [4.257, 4.004, 6.204], [2.01, 7.571, 13.769], [7.173, 5.373, 12.226], [1.504, 8.006, 9.681], [10.457, 8.025, 10.201], [0.467, 5.274, 8.603], [6.906, 1.301, 12.538], [8.774, 7.863, 12.136], [10.432, 9.119, 15.129], [6.55, 6.152, 6.088], [5.373, 9.854, 23.871], [7.838, 8.435, 22.528], [2.823, 9.978, 23.984], [3.396, 1.355, 18.427], [3.087, 8.287, 18.186], [0.003, 1.259, 21.971], [2.337, 3.128, 18.658], [10.346, 10.006, 24.027], [9.674, 1.431, 23.674], [0.244, 5.692, 14.432], [0.103, 8.35, 22.01], [6.371, 3.83, 19.589], [9.441, 4.769, 23.541], [8.887, 10.087, 20.252], [7.017, 2.292, 15.565], [0.848, 6.731, 20.127], [0.825, 4.672, 18.561], [0.173, 4.788, 21.943], [2.934, 6.635, 23.912], [7.862, 4.583, 22.357], [4.828, 1.3, 19.874], [0.438, 3.094, 23.821], [8.307, 6.461, 24.002], [6.594, 10.039, 22.301], [2.097, 0.042, 16.427], [2.137, 0.049, 13.307], [5.29, 5.118, 21.884], [2.117, 6.469, 18.546], [5.402, 1.379, 22.065], [4.754, 8.288, 19.648], [4.077, 8.317, 23.422], [1.767, 3.09, 22.295], [7.493, 10.133, 18.579], [2.59, 8.344, 22.008], [1.479, 10.041, 22.378], [8.686, 5.104, 18.386], [4.129, 1.131, 23.675], [10.148, 1.277, 19.843], [8.617, 6.796, 16.202], [9.5, 8.11, 23.579], [0.247, 6.521, 23.883], [5.312, 8.196, 21.744], [2.668, 4.882, 22.067], [9.223, 3.076, 16.772], [5.655, 1.821, 24.683], [4.784, 4.916, 19.914], [0.856, 1.329, 18.121], [8.525, 3.041, 24.383], [6.803, 6.409, 22.484], [9.853, 4.944, 20.027], [7.913, 0.951, 22.953], [9.051, 3.041, 19.988], [4.197, 5.018, 23.576], [7.162, 6.351, 17.724], [8.829, 6.585, 20.783], [3.747, 10.038, 20.031], [5.733, 9.14, 17.812], [3.354, 3.095, 23.745], [0.314, 9.024, 18.351], [6.038, 6.619, 19.389], [3.392, 4.868, 18.32], [5.426, 6.847, 23.858], [2.607, 1.226, 22.153], [1.561, 6.545, 22.314], [7.717, 3.012, 18.329], [6.242, 10.012, 20.275], [5.886, 4.374, 24.363], [3.837, 3.095, 20.222], [2.235, 10.095, 18.599], [8.365, 8.046, 18.532], [9.79, 8.272, 20.06], [6.715, 2.888, 23.443], [1.179, 2.774, 20.304], [9.775, 8.306, 16.801], [8.142, 4.653, 14.812], [1.925, 2.967, 16.597], [3.568, 6.689, 20.106], [8.767, 1.166, 18.29], [5.551, 8.576, 15.834], [8.179, 9.747, 16.587], [4.74, 4.81, 12.721], [1.886, 9.269, 14.748], [0.243, 1.443, 15.276], [8.213, 6.736, 13.815], [5.767, 0.675, 13.484], [4.014, 9.307, 14.816], [5.518, 4.385, 14.6], [5.673, 6.749, 16.467], [0.781, 6.808, 17.01], [6.307, 1.411, 18.537], [1.112, 10.21, 20.323], [8.321, 0.829, 13.144], [4.024, 0.088, 12.867], [6.877, 8.256, 14.404], [10.204, 4.786, 16.358], [8.688, 0.953, 15.258]]}, "run_times": ["melt and quench of 2 cells with the learned potential PET-MAD, 64 runs (168 atoms): 2,200 to 5,643 s each on 4 vCPUs (AMD EPYC, Intel Xeon).", "r²SCAN relaxation, 127 runs (168 atoms): 482 to 7,716 s each on 16 vCPUs (AMD EPYC, Intel Xeon).", "HSE06 single point, 4 runs (168 atoms): 494 to 1,278 s each on 16 vCPUs (AMD EPYC, Intel Xeon)."]}